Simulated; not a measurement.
{"formula": "AgCu2RuF8", "space_group": "P-1", "property": "Mössbauer parameters", "of": {"nucleus": "99Ru"}, "method": {"name": "r²SCAN", "program": "dft", "known_error": "In our tests its isomer shifts missed 11 measured ones by 0.06 mm/s on average, of a range of 1.9."}, "notes": ["The parameters are for atoms at rest. Velocities are for the γ ray of 89.4 keV. They are calculated without the U, on the structure and in the magnetic order that r²SCAN+U gave. The coupling is eQVzz, for the excited level's tabulated quadrupole moment Q of +231 mb (Stone, IAEA, INDC(NDS)-0833, 2021).", "The hyperfine field rests on the calculated magnetic order, leaves out its orbital and dipolar parts, which can be as large, and isn't given as a value. In our tests on two oxides, with parallel spins, it was 0.9 and 2.9 times the measured one.", "The isomer shift is against Ru metal, from the density at the nucleus by a straight line that is fitted to the measured shifts of 11 sites. Four of those are complex ions, which we calculated in salts of our own choice. We haven't compared this nucleus's calculated couplings with measured ones.", "The gradients are those of the magnetic state, whose order, uneven filling of the orbitals or slight distortion can give a site a gradient or an asymmetry that the structure's symmetry forbids.", "The gradient at Ru depends on how its open d shell is filled, which spin–orbit coupling, left out here, can change. In our tests on four salts of Fe with nearly degenerate d orbitals, the splittings were mostly 1.6 to 3 times too large.", "The remaining notes are on the crystal's structure and ground state.", "r²SCAN+U can choose the wrong magnetic order, or give one to a crystal that really has none.", "Where Cu is beyond divalent, the gap and the moments can be false: r²SCAN with a U gave both to LaCuO₃, whose films are paramagnetic metals (Wang et al., arXiv:2504.07369, 2025)."], "caution": "The crystal's structure or ground state is in some doubt; see the notes after the results.", "values": {"sites": {"Ru": {"isomer_shift_mm_per_s": -0.72, "quadrupole_coupling_mm_per_s": -1.46, "Vzz_1e21_V_per_m2": -18.9, "asymmetry": 0.38, "Vzz_axis": "at 67° to its shortest bond (to F)", "contact_hyperfine_field_T": null}}}, "structure": {"cell": {"a": 4.799, "b": 4.817, "c": 6.925, "alpha": 82.34, "beta": 81.55, "gamma": 85.4}, "sites": [["Ag", "1a", 0, 0, 0], ["Cu", "2i", 0.4723, 0.4798, 0.2353], ["Ru", "1b", 0, 0, 0.5], ["F", "2i", 0.2139, 0.8012, 0.7058], ["F", "2i", 0.2604, 0.8409, 0.2798], ["F", "2i", 0.2501, 0.3134, 0.4687], ["F", "2i", 0.3018, 0.3536, 0.989]], "relaxed_in": "r²SCAN+U (U = 3 eV on Cu)", "starting_structure": "a calculated one from the Alexandria database"}, "ground_state": {"method": "r²SCAN+U", "program": "dft", "energy_above_hull_meV_per_atom": 57, "magnetic_order": "antiferromagnetic", "kind_of_order_is_decided_in_this_method": false}, "notes_on_the_results": {"notes": ["At Ru the calculation gives a contact hyperfine field of size 25.2 T.", "By Löwdin's projections, Ru's d orbitals hold 6.13 electrons, and dxy + dx²−y² − (dxz + dyz)/2 − dz² is −0.58, with z along the axis of Vzz. These counts move charge from anions to cations, so they compare only between sites with like neighbours, and to about 0.03 electron. A positive imbalance makes Vzz more positive, but uneven p orbitals, which aren't counted, often outweigh it.", "The remaining notes are on the crystal's structure and ground state.", "The magnetic order is undecided, since the lowest states are too close to rank with confidence.", "The gap depends on the order: in r²SCAN+U and on the same k-points, another state, with a net moment of 3.0 μB per formula unit, has a gap that is 0.08 eV narrower.", "The electrons with a U may settle in several states, and this is the lowest that a search found in this cell.", "The crystal has moments on Ru, which has no U, and in our tests on such compounds the gap in r²SCAN+U was typically a third of HSE06's.", "The ground state leaves out spin–orbit coupling, which is strong on Ru, and can change or remove the moments, and with them the order and any gap."]}, "run_times": {"this_property": ["r²SCAN single point, 3 runs (24 atoms, spin-polarised): from 60 s (36 k-points) to 2.4 min (144 k-points) on 16 vCPUs (AMD EPYC), summing to 5.7 min.", "r²SCAN single point with electric field gradients (24 atoms, 144 k-points, spin-polarised): 1.9 min on 16 vCPUs (AMD EPYC).", "Together these used 2.0 vCPU-hours."]}}